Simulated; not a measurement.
{"formula": "NiO", "space_group": "Fm-3m", "property": "core-level binding energy in X-ray photoemission", "of": {"line": "O 1s"}, "method": {"name": "r²SCAN+U (U = 2.4 eV on Ni) without the valence electrons' spin–orbit coupling, with a core electron taken out of one atom in a supercell of 64 atoms, and the valence electrons relaxed (ΔSCF)", "program": "dft", "known_error": "We have set no line with a U against a measurement. Without one, r²SCAN's own energies in crystals with a gap were usually too high, by up to 1.3 eV for a 1s line and 3.8 for others."}, "notes": ["The spins were started in the crystal's antiferromagnetic order.", "Counted from the valence band's top, an energy tells as much of that top as of the atom's charge, and a spectrum that is counted from the Fermi level would lie higher.", "The energies are the calculation's own, with no measured line to set their scale. In the supercell, the DFT code's search for a lower state of the electrons was off. Satellites, vibrations and surfaces are left out.", "The remaining notes are on the crystal's structure and ground state.", "In our tests on oxides of divalent Mn or Ni, the gap in r²SCAN with a U was mostly too narrow, by up to 1.8 eV.", "r²SCAN+U can choose the wrong magnetic order, or give one to a crystal that really has none."], "caution": "The crystal's structure or ground state is in some doubt; see the notes after the results.", "values": {"binding_energy_from_the_valence_band_top_eV": 528.66, "counted_from": "the valence band's top"}, "structure": {"cell": {"a": 4.183}, "sites": [["Ni", "4a", 0, 0, 0], ["O", "4b", 0.5, 0.5, 0.5]], "relaxed_in": "r²SCAN+U (U = 2.4 eV on Ni)", "starting_structure": "a measured one from the Crystallography Open Database"}, "ground_state": {"method": "r²SCAN+U", "program": "dft", "energy_above_hull_meV_per_atom": 0, "magnetic_order": "antiferromagnetic"}, "notes_on_the_results": {"notes": ["The same calculation in plain r²SCAN gives 529.15 eV.", "The hole leaves the supercell charged. The DFT code adds 0.42 eV for its periodic images, with the electrons' permittivity of 5.8 that it gives in PBEsol+U.", "The remaining notes are on the crystal's structure and ground state.", "The lowest calculated mixture of competing phases rests on the fitted energy of Ni, with which that metal's compounds are usually off by 0.1 eV for each of its atoms, and seldom by over 0.3. Alloys and other metal-rich compounds of Ni are left out in r²SCAN+U, and one of them might lower the mixture."]}, "run_times": {"this_property": ["r²SCAN+U single point (4 atoms, 128 k-points, spin-polarised): 5 s on 4 vCPUs (AMD EPYC).", "PBEsol+U DFPT permittivity and Born charges with their ground state (4 atoms, 256 k-points, 256-point k-mesh for the field's response in a reduced basis, spin-polarised): 65 s on 4 vCPUs (AMD EPYC).", "pydefect, image-charge correction: 2 s on 4 vCPUs (AMD EPYC).", "r²SCAN+U ΔSCF core-level binding energy from a ground state and a core-hole run (64 atoms, 2×2×2 k-mesh, spin-polarised): 65 s on 16 vCPUs (AMD EPYC).", "r²SCAN single point (4 atoms, 128 k-points, spin-polarised): 5 s on 4 vCPUs (AMD EPYC).", "r²SCAN ΔSCF core-level binding energy from a ground state and a core-hole run (64 atoms, 2×2×2 k-mesh, spin-polarised): 57 s on 16 vCPUs (AMD EPYC).", "Together these used 38 vCPU-minutes."]}}